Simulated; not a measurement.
{"formula": "CsLi2AcBi2", "space_group": "P-3m1", "property": "refractive index and optical absorption", "method": {"name": "r²SCAN+rVV10 by independent particles, moved to HSE06's gap, without excitons, local fields, phonons or spin–orbit coupling", "program": "dft", "known_error": "In our test on PbTe, whose gap spin–orbit coupling nearly closes, this method falsely made it a solar cell of 28% efficiency."}, "notes": ["If p, d or f levels of Bi form a band edge, spin–orbit coupling mixes them, which can shrink the spread between polarisations.", "The onsets share the error of HSE06's gap. In our tests on 56 compounds of Tl, Pb or Bi, HSE06 without spin–orbit coupling missed the measured gap by 0.5 eV on average, and was usually too wide.", "The remaining notes are on the crystal's structure and ground state.", "The ground state's two gaps alone don't show whether spin–orbit coupling has inverted the bands.", "Without spin–orbit coupling, the gap in r²SCAN+rVV10 of a compound of Pb, Bi or Po can be far wider than the real one, as it is in PbTe and Bi₂Te₃.", "With spin–orbit coupling a gap in r²SCAN+rVV10 is usually too narrow, unless the bands are inverted, so it needn't be nearer the real one than the gap without."], "caution": "Some of these results are doubtful; see the notes after them.", "values": {"refractive_index_at_long_wavelengths": 3.1, "electronic_permittivity": 9.63, "refractive_index_at_589_nm": 4.21, "refractive_index_at_589_nm_by_polarisation": {"across c": 4.66, "along c": 3.13}, "birefringence_at_long_wavelengths": 0.084, "birefringence_at_589_nm": 1.53, "abbe_number": null, "onset_of_direct_absorption_at_1_per_μm_eV": 1.43, "onset_above_band_gap_eV": 0.33, "onset_of_direct_absorption_at_10_per_μm_eV": 1.82, "direct_absorption_at_589_nm_per_μm": 41, "efficiency_of_an_ideal_solar_cell_0.5_μm_thick_by_direct_absorption_percent": 24.4}, "structure": {"cell": {"a": 4.924, "c": 9.961}, "sites": [["Cs", "1a", 0, 0, 0], ["Li", "2d", "1/3", "2/3", 0.2743], ["Ac", "1b", 0, 0, 0.5], ["Bi", "2d", "1/3", "2/3", 0.7039]], "relaxed_in": "r²SCAN+rVV10", "starting_structure": "a calculated one from the Alexandria database"}, "ground_state": {"method": "r²SCAN+rVV10", "program": "dft", "energy_above_hull_meV_per_atom": 0, "magnetic_order": "none"}, "notes_on_the_results": {"notes": ["Spin–orbit coupling takes much of HSE06's gap, so this spectrum, which lacks it, may be far from the real one.", "Every transition is moved up by 0.14 eV, which makes the least direct gap 1.22 eV, as in HSE06. The band gap in HSE06 is 1.11 eV, and without phonons nothing is absorbed between the two.", "The transition across r²SCAN+rVV10's least direct gap, at Γ, is allowed: its Kane energy 2|p|²/m is 1.22 eV, as a mean over polarisations (1.8 across c and 0.00 along c). That is summed over the 2 transitions within about 0.03 eV of the lowest.", "Some polarisation reaches 1 per μm at 1.42 eV, and at 1.68 eV all of them do, a spread of 0.26 eV. By axis, it is first reached at 1.68 eV across c and 1.42 eV along c.", "Up to 8 eV, the mean ε₂, smoothed by 0.1 eV, has peaks of 15 at 2.2 eV and 11 at 3.9 eV.", "Light of 589 nm lies above the direct gap, so the index there is the real part of a complex one, which we haven't tested and which can change fast with the wavelength. The mean index doesn't rise from 656 nm to 486, where it is 4.46 and 2.69, so it has no Abbe number.", "Sunlight (AM1.5G) offers 44.1 mA/cm² above the band gap of 1.11 eV, of which a film 500 nm thick on a mirror, with no reflection at its front, absorbs 32.8 by direct transitions. With only the radiative loss of a perfect absorber with that gap, a film's efficiency would be 24.4%.", "Spin–orbit coupling, which is left out, narrows the least direct gap by 0.64 eV, and may move the onsets by as much. A solar cell's efficiency could be far from this one.", "Spin–orbit coupling may invert these bands, which would make this spectrum's edge false."]}, "run_times": {"this_property": ["HSE06 single point (6 atoms, 72 k-points): 9 s on 16 vCPUs (AMD EPYC).", "r²SCAN+rVV10 single point with independent-particle optics, 2 runs (6 atoms, 196 k-points): 57 s (1 k-point for the optics, 23 empty bands) and 12 min (49 empty bands, k·p interpolation between the k-points) on 4 vCPUs (Intel Xeon).", "Together these used 53 vCPU-minutes."]}}